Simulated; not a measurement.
{"formula": "ZnS", "space_group": "P6_3mc", "property": "the electronic and static permittivities, Born charges and optical vibrations at Γ", "method": {"name": "the dielectric response, starting from the crystal as relaxed in RPBE", "program": "our DFT code", "run_in": "RPBE", "as_run": ["Our DFT code calculated the response to a field and the vibrations at Γ by perturbation theory in RPBE, for the relaxed crystal. The k-mesh may be coarse for the vibrations. It wasn't refined further, since a small error in their forces would change the static permittivity by under 4%."], "by_quantity": ["birefringence: RPBE, of the electrons alone, at long wavelengths; in size", "refractive index: RPBE, of the electrons alone, at long wavelengths"], "in_general": "Perturbation theory gives the electronic permittivity and, except in most magnets, the Born charges. Where it can't take the ground state's functional, another stands in. Harmonic vibrations give the ions' part. Against measurements, r²SCAN's electronic permittivity was typically 5% off (HSE06's 2%), at worst 31% high or 66% low, and the top frequency 3%. Across 120 crystals, r²SCAN's static permittivity was typically 4% off below 20, and 21% above. Our DFT code gives the electrons' response and force constants. A repeat uses VASP. Our own scripts take slopes where runs give only forces or Berry phases, impose symmetry and sum rules, find the modes, and apply Gonze and Lee's formulas."}, "notes": ["Our DFT code calculated the response to a field and the vibrations at Γ by perturbation theory in RPBE, for the relaxed crystal. The k-mesh may be coarse for the vibrations. It wasn't refined further, since a small error in their forces would change the static permittivity by under 4%."], "values": {"electronic_permittivity": 5.72, "static_permittivity": 9.5, "refractive_index": 2.391, "birefringence": 0.022, "lowest_optical_vibration_at_Γ_in_cm⁻¹": 71, "highest_vibration_at_Γ_without_the_longitudinal_shift_in_cm⁻¹": 309, "highest_vibration_at_Γ_with_the_longitudinal_shift_in_cm⁻¹": 318}, "structure": {"cell": {"a": 3.895, "c": 6.379}, "sites": [["Zn", "2b", "1/3", "2/3", 0], ["S", "2b", "1/3", "2/3", 0.3751]], "relaxed_in": "RPBE", "starting_structure": "a measured one from the Crystallography Open Database"}, "notes_on_the_results": {"notes": ["Electronic permittivity ε∞, with the ions held: 5.68 in the plane of a and b and 5.79 along c, with a mean of 5.72. Well below the gap and above the vibrations, the mean gives a refractive index of 2.391, and the birefringence is 0.022, with the higher index for a field along c.", "Born charges in e, as means over directions: Zn +2.05, S −2.05. For a shift and a field along c they are +2.12 and −2.12.", "Static permittivity, with the ions free and the cell held: 9.29 in the plane of a and b and 9.99 along c, with a mean of 9.52. Of the 3.81 that the ions add to the mean, 2.40 comes from the vibration at 249 cm⁻¹ (kinetic energy 67% S and 33% Zn) and 1.40 from that at 241 cm⁻¹ (67% S and 33% Zn). The polar vibrations' mean frequency, weighted by what each adds and taken over inverse squares, is 246 cm⁻¹.", "Optical vibrations at Γ, without the longitudinal shift, in cm⁻¹: 71 (×2), 182, 241*, 249* (×2), 253 (×2), 309. Those marked * are infrared-active. The lowest one's kinetic energy is 77% Zn and 23% S, and the highest one's 98% S. With the field that a long polar wave brings, the highest frequency in any direction is 318 cm⁻¹, and that vibration's kinetic energy is 67% S and 33% Zn."]}, "run_times": {"this_calculation": ["Our DFT code, RPBE DFPT Γ-point phonons, permittivity and Born charges with their ground state (4 atoms, 245 k-points, 384-point k-mesh for the field's response in a reduced basis): 47 s on 4 vCPUs (Intel Xeon)."]}}